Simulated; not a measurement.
{"formula": "Y3Sc2Al3O12", "space_group": "Ia-3d", "property": "relaxed structure and ground state", "method": {"name": "RPBE", "program": "dft", "in_general": "The crystal is relaxed with density functional theory in a plane-wave PAW code, using RPBE, a GGA functional, with spin. DFT starts from a learned potential's guess (PET-MAD or PET-OMat) where that lies near the starting structure, and from the starting structure too where the guess goes far. A few collinear magnetic orders are tried wherever a moment survives, and the relaxation keeps the starting symmetry unless such an order lowers it. All this is at 0 K, for perfectly ordered crystals, without zero-point energy, spin–orbit coupling, a Hubbard U or long-range dispersion forces."}, "structure": {"cell": {"a": 12.529}, "sites": [["Y", "24c", 0.125, 0, 0.25], ["Sc", "16a", 0, 0, 0], ["Al", "24d", 0.375, 0, 0.25], ["O", "96h", 0.031, 0.056, 0.6569]], "relaxed_in": "RPBE", "starting_structure": "a calculated one from the Materials Project", "before_relaxation": {"space_group": "Ia-3d", "cell": {"a": 12.447}, "sites": [["Y", "24c", 0.125, 0, 0.25], ["Sc", "16a", 0, 0, 0], ["Al", "24d", 0.375, 0, 0.25], ["O", "96h", 0.0313, 0.0565, 0.6568]]}}, "values": {"volume_Å3_per_atom": 12.29, "density_g_per_cm3": 4.25, "formation_energy_eV_per_atom": -3.203, "band_gap_eV": 4.38, "least_direct_gap_eV": 4.38, "magnetic_order": "none"}, "notes_on_the_results": {"notes": ["Relaxed Y₃Sc₂Al₃O₁₂: space group Ia-3d, 80 atoms in the primitive cell, 12.29 Å³ per atom, 4.25 g/cm³", "Neighbours: Y has 8 O (4 at 2.38 and 4 at 2.49 Å). Sc has 6 O at 2.12 Å [ScO₆ octahedron, angles 86 to 94°]. Al has 4 O at 1.80 Å [AlO₄ tetrahedron, angles 98 to 115°]. O has 1 Al at 1.80 Å, 1 Sc at 2.12 Å (Al–O–Sc 126°) and 2 Y at 2.38 and 2.49 Å. The shortest Y–Al distance is 3.13 Å, Y–Sc 3.50 Å, Sc–Al 3.50 Å, Y–Y 3.84 Å and Al–Al 3.84 Å.", "Formation energy: −3.203 eV per atom, from hcp Y (space group P6_3/mmc), hcp Sc (space group P6_3/mmc, ferromagnetic in RPBE, unlike the real metal), fcc Al (space group Fm-3m) and O₂ molecules.", "Magnetism: no moments survive from a start with parallel spins.", "Band gap (RPBE): 4.38 eV, direct, at Γ."]}, "run_times": {"this_calculation": ["The learned potential PET-MAD, first guess at the structure, which DFT may not use (80 atoms): 20 s on 4 vCPUs (AMD EPYC).", "RPBE single point, 2 runs (80 atoms): 16 s (4×4×4 k-mesh) and 18 s (3×3×3 k-mesh, spin-polarised) on 16 vCPUs (AMD EPYC).", "RPBE relaxation (80 atoms, 3×3×3 k-mesh, 5 steps): 15 s on 16 vCPUs (AMD EPYC).", "RPBE single point with band energies, 3 runs (80 atoms, 3×3×3 k-mesh): from 14 s (bands at 8 k-points) to 15 s (bands at 2 k-points) on 16 vCPUs (AMD EPYC), summing to 44 s.", "Together these used 26 vCPU-minutes."]}}